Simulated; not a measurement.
{"material": "amorphous Zn₆₇In₂₀Ga₁₃ oxide", "nominal_atomic_percent": {"Ga": 6.0, "In": 9.24, "O": 53.81, "Zn": 30.95}, "how_its_cells_were_made": "The learned potential PET-MAD-S 1.6 cooled 6 melts of about 102 atoms (starting temperature 2800 to 3300 K) at 61 to 73 K/ps, with its pressure corrected to DFT's, to 45% of their starting temperature, and then to 300 K in a few ps. VASP, in r²SCAN+rVV10 without spin, then relaxed each glass's atoms and volume at 0 K. Springs kept the hot anions from pairing. So fast a quench leaves more disorder than a real glass has, and the composition may really crystallise or unmix.", "cell": "Number 6 of 6. One cell's values scatter about the glass's.", "atoms_in_the_cell": {"Ga": 6, "In": 10, "O": 56, "Zn": 32}, "structure": {"method": "A learned potential's quench, last relaxed in r²SCAN+rVV10 by our DFT code.", "cubic_cell_side_angstrom": 11.013, "positions_angstrom": {"Ga": [[7.91, 2.89, 2.28], [5.53, 5.05, 2.68], [6.62, 1.64, 10.66], [0.89, 9.73, 2.28], [7.46, 6.89, 8.11], [2.33, 3.51, 6.88]], "In": [[8.85, 8.7, 3.1], [3.35, 4.95, 0.34], [5.61, 9.96, 1.56], [10.77, 8.29, 7.86], [1.62, 1.53, 4.29], [4.59, 8.42, 6.77], [10.11, 0.83, 7.07], [6.4, 3.32, 5.02], [1.97, 10.94, 7.91], [0.07, 4.17, 1.25]], "O": [[8.23, 10.89, 7.39], [0.54, 6.84, 9.19], [3.78, 5.26, 2.31], [1.64, 4.11, 10.77], [6.12, 8.93, 5.44], [1.01, 3.47, 8.15], [0.11, 0.67, 8.96], [7.61, 3.17, 0.08], [8.74, 1.21, 2.15], [6.0, 1.33, 5.79], [7.57, 9.33, 1.6], [1.0, 5.34, 2.7], [10.65, 1.45, 5.18], [4.05, 10.4, 7.51], [2.25, 4.71, 5.51], [8.97, 2.42, 8.08], [10.75, 2.38, 0.06], [8.1, 0.45, 10.31], [2.91, 1.17, 9.43], [0.45, 7.33, 6.08], [8.29, 10.23, 4.46], [6.65, 5.8, 1.46], [6.74, 8.51, 8.78], [10.11, 5.22, 10.73], [9.19, 4.23, 2.33], [4.03, 3.61, 7.58], [4.78, 3.59, 10.78], [6.14, 5.92, 9.35], [9.87, 4.69, 5.66], [9.69, 7.35, 1.55], [6.1, 3.19, 2.73], [4.5, 8.44, 2.44], [0.39, 2.65, 2.93], [3.26, 2.59, 3.57], [2.96, 8.49, 5.29], [4.7, 9.38, 10.71], [9.71, 8.91, 9.66], [3.38, 6.97, 7.64], [6.09, 6.65, 6.83], [8.22, 2.66, 4.26], [0.37, 10.09, 6.71], [1.49, 8.36, 1.26], [2.41, 1.59, 6.35], [8.83, 7.79, 6.94], [10.93, 8.76, 3.56], [10.76, 10.58, 1.08], [5.79, 1.35, 9.03], [5.57, 0.96, 0.96], [4.94, 10.99, 3.39], [1.95, 10.64, 3.45], [6.81, 3.69, 7.01], [8.71, 5.54, 8.43], [5.81, 5.26, 4.46], [3.61, 6.85, 10.58], [8.35, 6.94, 4.07], [1.63, 9.3, 9.16]], "Zn": [[9.07, 0.92, 4.16], [10.12, 7.21, 10.65], [9.74, 6.56, 5.53], [6.3, 4.78, 10.86], [8.03, 9.88, 9.12], [8.76, 4.13, 7.05], [8.43, 6.0, 2.19], [4.66, 1.77, 2.54], [8.7, 10.67, 0.93], [10.08, 3.59, 4.18], [0.23, 10.06, 10.25], [8.64, 4.36, 9.91], [1.05, 9.03, 5.19], [6.65, 6.93, 5.01], [2.53, 4.45, 3.59], [1.32, 2.31, 9.8], [4.28, 1.1, 6.47], [0.48, 4.95, 9.21], [10.68, 1.4, 1.7], [9.54, 1.7, 9.79], [2.23, 6.54, 6.12], [4.21, 2.64, 9.22], [7.1, 1.68, 7.55], [5.35, 5.03, 7.64], [3.68, 9.49, 3.83], [4.48, 10.81, 9.47], [6.35, 10.75, 4.65], [7.91, 9.35, 6.26], [5.37, 7.66, 9.94], [2.38, 7.51, 9.21], [0.46, 7.07, 2.4], [3.36, 8.13, 0.98]]}}, "density": {"method": "The volume that VASP's r²SCAN+rVV10 gave after the learned potential's quench.", "known_error": "It was 4% from the measured density (root mean square) in 45 oxide glasses and dense films.", "g_per_cm3": 5.66}, "thermal_conductivity": {"method": "Calculated by the harmonic theory of Allen and Feldman, in r²SCAN+rVV10 without spin, by our plane-wave PAW DFT code. That relaxed the cell's atoms again at its volume, to 0.003 eV/Å, and found its force constants by perturbation theory, at 500 eV and Γ. They were interpolated to 4×4×4 wavevectors, with the long-ranged forces of the Born charges. A mode's diffusivity sums its couplings to the others by the heat flux, and we gave that sum's delta function a Gaussian's standard deviation of 0.91 meV, which is four spacings of the lower half of the modes. The modes have Bose–Einstein statistics, and the structure is frozen at every temperature. Anharmonicity, the long free paths of sound waves, any electrons' heat and a film's interfaces are left out.", "known_error": "It usually reads low, and it failed its check on films. For about 55 bulk oxide glasses at room temperature, it gave a median 0.8 of the measured value, and 0.65 to 1.1 for eight in ten. About a quarter of those were measured as diffusivities, which we multiplied by our own heat capacities. For 19 oxide and nitride films the median was 0.8 too, but that range was 0.5 to 1.6, and it predicted the changes between one laboratory's films no better than assuming none. In–Zn and In–Ga–Zn oxides read 0.45 to 0.75, and no oxide of Hf or Zr could be checked. Other temperatures are nearly unchecked, and the cold values can be much lower still, as Si₃N₄'s was at 100 K.", "at_300_k_w_per_m_k": 0.721, "along_x_y_and_z_at_300_k_w_per_m_k": [0.745, 0.724, 0.695], "by_temperature_w_per_m_k": {"100 K": 0.441, "150 K": 0.557, "200 K": 0.634, "250 K": 0.686, "300 K": 0.721, "400 K": 0.763, "500 K": 0.786, "600 K": 0.799}}, "dielectric_response": {"method": "Perturbation theory in r²SCAN+rVV10 by our DFT code, on a shifted 2×2×2 mesh, with the ions' part from the harmonic modes at Γ. One soft mode can dominate that part in a cell.", "known_error": "These weren't themselves checked against measurements. In 356 oxide cells both constants were a median 2% above those of a method in VASP, whose static constant erred by about 25% against measured oxides. That one was 1.6 to 1.8 times too high for five of nine films with much La or Zr, and only 0.4 to 0.6 of the four highest measured constants, those of Nb₂O₅, SrTa₂O₆, LaLuO₃ and a bismuth borate.", "electronic_dielectric_constant": 4.19, "static_dielectric_constant": 12.6, "mean_born_charges_e": {"Ga": 2.79, "In": 3.09, "O": -2.04, "Zn": 2.08}}, "run_times": ["r²SCAN+rVV10 relaxation, perturbation theory with a field and Allen–Feldman sums in our DFT code (104 atoms): 868 s on 16 vCPUs (AMD EPYC)."]}